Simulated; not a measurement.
{"formula": "CsOsF6", "space_group": "R-3m", "property": "refractive index and optical absorption", "method": {"name": "r²SCAN by independent particles, moved to HSE06's gap, without excitons, local fields, phonons or spin–orbit coupling", "program": "dft", "known_error": "We have no test on magnets, and in our tests on 54 other crystals with direct gaps over 1.2 eV, it missed the refractive index measured below the gap by 3% on average."}, "notes": ["In a magnet one shift for all transitions is crude, and those within an ion's own shell, which colour many such crystals, are missing. If p, d or f levels of Os form a band edge, spin–orbit coupling mixes them, which can brighten a weak or forbidden transition, though not one that parity forbids.", "Spin–orbit coupling, which is left out, may change the gap and this spectrum.", "The onsets share the error of HSE06's gap. In our one test on a magnet of a 4d or 5d metal HSE06's gap was about 2 eV wider than the measured one, and in 44 magnetic insulators of 3d metals it missed by 0.7 eV on average.", "The remaining notes are on the crystal's structure and ground state.", "With spin–orbit coupling a gap in r²SCAN is usually too narrow, so it needn't be nearer the real one than the gap without.", "The magnetic orders were compared without spin–orbit coupling, which is strong on Os, and can change which is lowest.", "r²SCAN can choose the wrong magnetic order, or give one to a crystal that really has none."], "caution": "The crystal's structure or ground state is in some doubt; see the notes after the results.", "values": {"refractive_index_at_long_wavelengths": 1.56, "electronic_permittivity": 2.42, "refractive_index_at_589_nm": 1.57, "refractive_index_at_589_nm_by_polarisation": {"across c": 1.57, "along c": 1.58}, "birefringence_at_long_wavelengths": 0.013, "birefringence_at_589_nm": 0.014, "abbe_number": 44, "onset_of_direct_absorption_at_1_per_μm_eV": 3.84, "onset_above_band_gap_eV": 0.0, "onset_of_direct_absorption_at_10_per_μm_eV": 6.57, "direct_absorption_at_589_nm_per_μm": 0, "efficiency_of_an_ideal_solar_cell_0.5_μm_thick_by_direct_absorption_percent": 0.1}, "structure": {"cell": {"a": 8.017, "c": 8.016}, "sites": [["Cs", "3a", 0, 0, 0], ["Os", "3b", 0, 0, 0.5], ["F", "18h", 0.11, 0.89, 0.6388]], "relaxed_in": "r²SCAN", "starting_structure": "a calculated one from the Alexandria database"}, "ground_state": {"method": "r²SCAN", "program": "dft", "energy_above_hull_meV_per_atom": 0, "magnetic_order": "antiferromagnetic"}, "notes_on_the_results": {"notes": ["Every transition is moved up by 1.55 eV, which makes the least direct gap 3.84 eV, as in HSE06. That is also its band gap.", "The transition across r²SCAN's least direct gap is forbidden or nearly so: its Kane energy 2|p|²/m is under 0.01 eV. The first transition at that point whose mean Kane energy is 1 eV or more lies 3.05 eV higher.", "Up to 11 eV, the mean ε₂, smoothed by 0.1 eV, has peaks of 8.4 at 6.9 eV, 0.58 at 7.9 eV, 3.3 at 10.0 eV and 5.0 at 10.8 eV.", "The remaining notes are on the crystal's structure and ground state.", "Without a U, the gap in r²SCAN of a compound with moments on an open d shell can be several times too narrow."]}, "run_times": {"this_property": ["HSE06 single point with band energies (16 atoms, 3×3×3 k-mesh, bands at 3 k-points, spin-polarised): 40 s on 16 vCPUs (AMD EPYC).", "r²SCAN single point with independent-particle optics (16 atoms, 175 k-points, 136 bands, k·p interpolation between the k-points, spin-polarised): 31 s on 16 vCPUs (AMD EPYC).", "r²SCAN single point with independent-particle optics (16 atoms, 175 k-points, 1 k-point for the optics, 36 empty bands, spin-polarised): 18 s on 16 vCPUs (AMD EPYC).", "Together these used 24 vCPU-minutes."]}}